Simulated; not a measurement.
{"formula": "K3PuCl6", "space_group": "R-3", "property": "relaxed structure and formation energy", "method": {"name": "r²SCAN+U (U = 1 eV on Pu)", "program": "dft", "known_error": "On 18 oxides and halides of Np and Pu in our tests, each left out of the fit of its elements' energies, it missed measured formation enthalpies by 0.04 eV per atom on average, but, partly against estimated enthalpies, it put some halides 0.05 to 0.27 too low."}, "notes": ["A learned potential took the relaxation's first steps, and DFT finished it. No distortion of lower symmetry was looked for, except any that an order of spins or orbitals brings, so the crystal may be unstable against one.", "The values with spin–orbit coupling rest on a further run, with no atom moved and the spins started along c. All the others leave it out.", "The hull is built from a list of measured and predicted phases of these elements, in the same method. Most of those were relaxed by a learned potential and then loosely by DFT, which in a few left the potential's cell as it was.", "The energies of the metals with a U, and of O₂, F₂ and Cl₂, each have a shift that is fitted to measured formation enthalpies.", "The density takes Pu's mass number as 244.", "A label such as Pu1 counts that element's sites, in the structure's order.", "The formation energy is relative to bcc K, Pu's fitted energy and Cl₂'s fitted energy.", "Our list of phases has no other structure of this formula, so none was compared.", "The moments on plutonium are the spins alone, without the orbital moment, which opposes the spin and is usually as large or larger. The real moments on plutonium, and their order, may be quite different, or they may vanish. With five 5f electrons plutonium's real moment is about 1 μB at most, and with six it is zero, so a larger spin here doesn't mean a larger real moment.", "Plutonium has no stable isotope, so this crystal is radioactive.", "The formation energy isn't corrected for spin–orbit coupling.", "In our tests on NpO₂ and PuO₂, the gap in r²SCAN+U was 0.9 to 1.4 eV too narrow (against the measured gaps in McCleskey et al., J. Appl. Phys. 113, 013515, 2013).", "With spin–orbit coupling a gap in r²SCAN+U is usually too narrow, so it needn't be nearer the real one than the gap without.", "r²SCAN+U can choose the wrong magnetic order, or give one to a crystal that really has none."], "caution": "Some of these results are doubtful; see the notes after them.", "structure": {"cell": {"a": 12.7, "c": 15.079}, "sites": [["K", "18f", 0.0467, 0.2709, 0.2041], ["Pu", "3a", 0, 0, 0], ["Pu", "3b", 0, 0, 0.5], ["Cl", "18f", 0.0221, 0.1928, 0.4029], ["Cl", "18f", 0.0303, 0.1844, 0.8902]], "relaxed_in": "r²SCAN+U (U = 1 eV on Pu)", "before_relaxation": {"source": "a calculated one from the Alexandria database", "space_group": "R-3", "cell": {"a": 12.829, "c": 15.221}, "sites": [["K", "18f", 0.0453, 0.2703, 0.2049], ["Pu", "3a", 0, 0, 0], ["Pu", "3b", 0, 0, 0.5], ["Cl", "18f", 0.0239, 0.1917, 0.4043], ["Cl", "18f", 0.0293, 0.1817, 0.8908]]}}, "values": {"formation_energy_eV_per_atom": -2.34, "energy_above_hull_meV_per_atom": 27, "band_gap_eV": 1.99, "gap_is_direct": true, "least_direct_gap_eV": 1.99, "density_g_per_cm3": 2.72, "volume_Å3_per_atom": 35.11, "magnetic_order": "ferromagnetic", "kind_of_order_is_decided_in_this_method": false, "net_moment_μB_per_formula_unit": 5.0, "band_gap_with_spin_orbit_eV": 1.84, "dimensions_of_bonding": 3, "is_polar": false, "nearest_neighbours_Å": {"Pu–Cl": 2.73, "K–Cl": 3.11}, "neighbours": {"K": "6 Cl at 3.11 to 3.21 Å", "Pu1": "6 Cl at 2.73 Å [PuCl₆ octahedron]", "Pu2": "6 Cl at 2.74 Å [PuCl₆ octahedron, angles 86 to 94°]", "Cl1": "1 Pu at 2.74 Å and 3 K (1 at 3.12, 1 at 3.17 and 1 at 3.21 Å)", "Cl2": "1 Pu at 2.73 Å and 3 K (1 at 3.11, 1 at 3.14 and 1 at 3.17 Å)"}, "lowest_mixture_of_other_formulas": [{"formula": "K2PuCl5", "space_group": "Pnma", "share_of_atoms": 0.8, "formation_energy_eV_per_atom": -2.403, "structure_is_from": "the Materials Project"}, {"formula": "KCl", "space_group": "Fm-3m", "share_of_atoms": 0.2, "formation_energy_eV_per_atom": -2.226, "structure_is_from": "the Materials Project"}], "energy_above_that_mixture_meV_per_atom": 27}, "notes_on_the_results": {"notes": ["The magnetic order is undecided, since the lowest states are too close to rank with confidence. The spins lie 7.5 Å or more apart and hardly couple, so they would be paramagnetic at all but the lowest temperatures.", "An order of the f orbitals strains the crystal by up to 0.3% and shifts atoms by up to 0.02 Å, which is averaged out in the structure that is given.", "Occupations of the f shells' natural orbitals, out of 1 for each spin, with U = 1 eV on Pu: Pu1, majority 1.00, 0.99 × 4, 0.07, 0.06 and minority 0.04 × 2, 0.03, 0.02 × 2, 0.01, 0.00; Pu2, majority 1.00, 0.99 × 4, 0.07, 0.06 and minority 0.05, 0.04, 0.03, 0.02, 0.01 × 2, 0.00. These 5f orbitals are found without spin–orbit coupling, which would mix them, so the real states are combinations of them.", "The electrons with a U may settle in several states, and this is the lowest that a search found in this cell. The orbitals with a U have less symmetry than the starting structure, and the atoms were free to follow.", "The band gap is direct, at the zone-boundary point k = (0.5, 0.5, 0). Both edges of the gap belong to the majority spin. Here k is in the reciprocal axes of the conventional cell."]}, "run_times": {"relaxation_and_ground_state": ["The learned potential PET-OMat, first guess at the structure, which DFT may not use (20 atoms): 8 s on 4 vCPUs (AMD EPYC).", "r²SCAN+U single point, 21 runs (spin-polarised): from 19 s (20 atoms, 12 k-points, light settings) to 7.0 min (20 atoms, 3×3×3 k-mesh) on 16 vCPUs, summing to 37 min.", "r²SCAN+U search for the lowest filling of the orbitals, 3 runs (20 atoms, 4 k-points, spin-polarised, light settings): 78 s to 18 min each on 4 vCPUs (Intel Xeon), summing to 32 min.", "r²SCAN+U relaxation, 7 runs (spin-polarised): from 6.0 min (20 atoms, 54 k-points, 2 steps) to 43 min (40 atoms, 36 k-points, 2 steps) on 16 vCPUs, summing to 1.7 h.", "r²SCAN+U relaxation, with its SCF unconverged (20 atoms, 16 k-points, spin-polarised, 1 step): 4.1 min on 16 vCPUs (Intel Xeon).", "r²SCAN+U single point with band energies, 3 runs (20 atoms, spin-polarised): from 50 s (12 k-points, bands at 18 k-points) to 5.7 min (72 k-points, bands at 97 k-points) on 16 vCPUs, summing to 10 min.", "r²SCAN+U+SOC single point with band energies (20 atoms, 12 k-points, bands at 18 k-points): 5.8 min on 16 vCPUs (Intel Xeon).", "r²SCAN+U+SOC single point with band energies (20 atoms, 12 k-points, with a search for the band edges over many further k-points): 27 min on 32 vCPUs (Intel Xeon).", "Together these used 60 vCPU-hours."]}}